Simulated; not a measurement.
{"formula": "CdGa4As4Se", "space_group": "R3m", "property": "point defect", "of": {"defect": "As vacancy", "site": ["As", "3a", 0, 0, 0.0513]}, "method": {"name": "r²SCAN supercell at one k-point, searched from several starting structures in PBEsol, corrected for its size, and set against HSE06's band edges", "program": "VASP 6.6.1, with our DFT code for the band edges and the permittivity, and pydefect 0.10.1 for the correction", "known_error": "Seven anion vacancies' levels were 0.6 eV from measured ones on average; formation energies were 0.5 eV off for Schottky and Frenkel pairs, nearly all in halides, and a like calculation of neutral oxygen vacancies was 0.8 eV off."}, "caution": "Some of these results are doubtful; see the notes after them.", "values": {"host_band_gap_eV": 1.11, "stable_charges": [3, 1, 0, -1], "further_charges_may_be_stable": true, "transition_levels": [{"charges": "+3/+1", "above_valence_band_eV": 0.07, "below_conduction_band_eV": 1.04}, {"charges": "+1/0", "above_valence_band_eV": 0.59, "below_conduction_band_eV": 0.52}, {"charges": "0/-1", "above_valence_band_eV": 0.75, "below_conduction_band_eV": 0.36}], "formation_energy_with_fermi_level_at_valence_band_top_eV": {"+3": 1.36, "+2": 1.74, "+1": 1.49, "0": 2.08, "-1": 2.83, "-2": 4.19, "-3": 5.97}, "formation_energy_with_fermi_level_in_mid_gap_eV": 2.05, "growth_for_these_energies": {"favours_the_defect": "most", "chemical_potentials_from_elements_at_0_K_eV": {"As": -0.91}, "in_equilibrium_with": ["the phases into which the crystal would decompose, in its place", "elemental Ga", "solid GaAs from the Materials Project"]}, "opposite_growth": {"chemical_potentials_from_elements_at_0_K_eV": {"As": 0.0}, "in_equilibrium_with": ["the phases into which the crystal would decompose, in its place", "elemental As"], "adds_to_formation_energy_eV": 0.91}, "unpaired_electrons": {"+3": 0, "+1": 0, "0": 1, "-1": 0}, "capture_of_a_carrier": {"charge_before": 0, "captures": "hole", "zero_phonon_line_eV": 0.59, "relaxation_energy_eV": 0.48, "mean_phonon_energy_meV": 14, "huang_rhys_factor": null, "classical_barrier_to_nonradiative_capture_eV": 0.01, "emission_peak_if_radiative_eV": null, "emission_width_at_300_K_eV": null}}, "structure": {"cell": {"a": 4.042, "c": 50.452}, "sites": [["Cd", "3a", 0, 0, 0], ["Ga", "3a", 0, 0, 0.1964], ["Ga", "3a", 0, 0, 0.4004], ["Ga", "3a", 0, 0, 0.5941], ["Ga", "3a", 0, 0, 0.7984], ["As", "3a", 0, 0, 0.0513], ["As", "3a", 0, 0, 0.2453], ["As", "3a", 0, 0, 0.4493], ["As", "3a", 0, 0, 0.8473], ["Se", "3a", 0, 0, 0.6422]], "relaxed_in": "r²SCAN", "starting_structure": "a calculated one from the Materials Project"}, "ground_state": {"method": "r²SCAN", "program": "our DFT code", "energy_above_hull_meV_per_atom": 24, "magnetic_order": "none"}, "notes_on_the_results": {"notes": ["Charges from +3 to −3 were calculated, in a supercell of 70 atoms whose images lie 10.7 Å apart. There, at one mean-value k-point, away from Γ, VASP relaxed 25 defect structures with PBEsol, and then, with r²SCAN, the best at each charge that the defect held. A relaxation stops, often at its first step in the second functional, once it is predicted to gain under 4 meV more in the first or 8 meV in the second, and that gain is counted. One that runs out of steps may have up to 50 meV left. The size correction (after Kumagai and Oba) uses a static permittivity of 13.3 to 13.4 by axis. Of three sites it is on the one that is lowest at a charge of +3, by 0.36 and 0.79 eV in PBEsol. Its other charges were started only there, and on another site its levels may differ. Of the four sites that As has, only three were calculated.", "Aligned by the mean electrostatic potential, HSE06's valence-band top lies 0.16 eV below r²SCAN's, and its conduction-band bottom 0.22 eV above r²SCAN's, whose gap is 0.73 eV with the supercell's settings. Unless it is said below, a deep level stays put while those edges move, so its depth changes by that edge's shift.", "The level (+3/+1) takes more than one electron at once (negative U), and there the charge +2 lies 0.31 eV higher.", "At a charge of +3, its 3 nearest Ga (at first 2.47 Å away) move about 0.55 Å outwards, and its nearest Cd (at first 2.59 Å away) moves about 0.9 Å outwards. At a charge of +1, one Cd atom nearby moves 1.2 Å towards the site, and then has 1 Ga at 2.92 Å and 3 Se at 3.01 to 3.22 Å. At a charge of 0, with one unpaired electron and 52% of the atoms' spin on two Ga and one Cd, one Cd atom nearby moves 2.5 Å, into the empty site, and then has 3 Ga at 2.67 to 2.82 Å. At a charge of −1, one Cd atom nearby moves 2.5 Å, into the empty site, and then has 3 Ga at 2.52 to 2.74 Å.", "These energies put the crystal 24 meV per atom above its competing phases of other formulas, which is within the functional's error, so it is taken as level with them, which narrows the chemical potentials' range or fixes them.", "At a charge of 0 the defect can capture a hole from the valence-band top, which frees 0.59 eV. The atoms then move, by 14.6 amu^½ Å in mass-weighted distance, and give 0.48 eV to phonons, so the emission peaks at 0.11 eV. Of that relaxation, 0.04 eV is the correction for the cell's size, mostly for the ions' polarisation beyond it. The motion and its forces are only those within the cell. By the forces that set off that motion, the phonons' mean energy is 14 meV, and so the Huang–Rhys factor is 34. That makes the band 0.19 eV wide at half its height in the cold, and 0.38 eV at 300 K. The two states' parabolas cross 0.01 eV up, which is the classical barrier to capture without light. Any error in HSE06's gap passes into these energies. Stiff modes rule the phonons' mean energy, and far softer ones the atoms' motion, so that Huang–Rhys factor can't be trusted. By these energies so much of what the capture frees goes to phonons that it would hardly give light, so its peak and width are only for information. In our tests in GaN, this method's emission peaks were 0.15 to 0.9 eV too low.", "That near the valence-band top, and at so high a charge, (+3/+1) may not lie in the gap at all, given the error of the correction for the cell's size.", "With the Fermi level at the valence-band top, Se on As's site and a distant vacancy of Se together cost 1.1 eV less, so there this vacancy may turn into such a pair.", "The level (+3/+1) lies inside r²SCAN's own valence band, and would leave the gap if it moved with that edge to HSE06's. The charge 0 is stable by only 0.08 eV, which is within this method's error, so it may not be stable at all. At a charge of 0 and −1 it has in effect become Cd on As's site beside a vacancy of Cd. No barrier to that change was calculated, so a plain vacancy may persist, with other levels. Only the nearest neighbours are listed, so longer bonds may be left out.", "The remaining notes are on the crystal's structure and ground state.", "At its size, the gap in r²SCAN is typically 20 to 40% too narrow, by our tests, and can be under half the real one."]}, "run_times": {"this_property": ["Our DFT code, r²SCAN single point (10 atoms, 49 k-points): 10 s on 4 vCPUs (AMD EPYC).", "Our DFT code, HSE06 single point with band energies (10 atoms, 100 k-points, bands at 1 k-point): 60 min on 16 vCPUs (AMD EPYC).", "Our DFT code, r²SCAN single point with band energies (10 atoms, 100 k-points, bands at 4 k-points): 12 s on 4 vCPUs (AMD EPYC).", "Our DFT code, r²SCAN DFPT Γ-point phonons, permittivity and Born charges with their ground state (10 atoms, 196 k-points, further k-points of its own for the field's response): 2.5 min on 16 vCPUs (AMD EPYC).", "pydefect, finite-size charge corrections, 34 runs: 2 to 4 s each on 4 vCPUs, summing to 82 s.", "Its runs, timed or not, include those on the perfect crystal, and any on an element, but not those behind its hull of competing phases."]}}